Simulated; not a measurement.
{"formula": "LaRuIrB2", "space_group": "I-4m2", "property": "orbital make-up of the electronic states", "method": {"name": "r²SCAN, with Löwdin's projections of the states", "program": "our DFT code", "known_error": "In our tests on 61 crystals, our DFT code and VASP agreed within 0.05 eV on a centre and 1 point on a share nine times in ten, but another choice of orbitals often changes a share by 10 to 60% of itself, and typically moves a centre by 0.1 eV, or by 0.3 for an early metal's d and 0.7 for a metal's p."}, "notes": ["Our DFT code projects the states on free atoms' orbitals, made orthogonal by Löwdin's method, and our own script averages over energy, so counts and shares are approximate.", "A shell's centre is the mean energy of the middle 80% of its filled states, over all its element's atoms, and its marks are the means around their 10% and 90% points. Its count includes its share of the bonds, so a formally empty shell has one too.", "Energies are from the Fermi level, and states are counted down to −12 eV, or −17 for La 5d and B 2p. A shell may have gaps between its marks, so its centre is a mean and needn't be a level. Weight in a distant band can pull a mark far out, and the centre too.", "Densities of states are of both spins, and are converged to about 5%, except beside narrow peaks and in dips. Those at the Fermi level are averaged over about 0.1 eV, so beside a steep edge they take in its tail.", "The rest of the states lies in shells that aren't named, such as most elements' outer s, or in no orbital, as between the atoms. Most metals' empty p shells aren't projected on, so their neighbours' counts and shares take in part of that weight.", "The d shell of La is wide enough to take in part of the neighbours' states, so its weight in the filled states and at the Fermi level can be too high.", "The f shell of La is empty in the free atom, so its count is mixed in from other states, and its weight in the filled states and at the Fermi level depends much on the projection.", "These states are calculated without spin–orbit coupling, which would split Ir 5d."], "structure": {"cell": {"a": 3.949, "c": 10.14}, "sites": [["La", "2a", 0, 0, 0], ["Ru", "2c", 0, 0.5, 0.25], ["Ir", "2d", 0, 0.5, 0.75], ["B", "4e", 0, 0, 0.3264]], "relaxed_in": "r²SCAN", "starting_structure": "a calculated one from the Alexandria database"}, "values": {"filled_shells": {"La 5d": {"electrons_per_atom": 1.9, "centre_eV": -2.74, "lower_mark_eV": -7.2, "upper_mark_eV": -0.4}, "La 4f": {"electrons_per_atom": 0.2, "centre_eV": -2.25, "lower_mark_eV": -5.6, "upper_mark_eV": -0.3}, "Ru 4d": {"electrons_per_atom": 7.2, "centre_eV": -2.91, "lower_mark_eV": -6.3, "upper_mark_eV": -0.8}, "Ir 5d": {"electrons_per_atom": 7.8, "centre_eV": -3.75, "lower_mark_eV": -6.7, "upper_mark_eV": -1.2}, "B 2p": {"electrons_per_atom": 2.4, "centre_eV": -3.7, "lower_mark_eV": -6.1, "upper_mark_eV": -1.1}}, "states_at_the_fermi_level_per_eV_per_atom": 0.21, "mean_states_per_eV_per_atom_in_ranges_from_the_fermi_level": {"−1.5 to 0 eV": 0.55, "−0.3 to 0 eV": 0.29, "0 to 0.3 eV": 0.24, "0 to 1.5 eV": 0.36}, "shares_at_the_fermi_level_percent": {"La 5d": 32, "B 2p": 22, "Ru 4d": 22, "Ir 5d": 14, "La 4f": 4, "the rest": 7}, "states_at_the_fermi_level_per_eV_per_atom_of_its_element": {"La 5d": 0.33, "La 4f": 0.046, "Ru 4d": 0.22, "Ir 5d": 0.14, "B 2p": 0.11}}, "ground_state": {"method": "r²SCAN", "program": "our DFT code", "energy_above_hull_meV_per_atom": 36, "magnetic_order": "none"}, "notes_on_the_results": {"notes": ["Within 1.5 eV of the Fermi level the density of states, per eV and atom and averaged over about 0.1 eV, is highest (0.88) at −0.70 eV. Within 1.5 eV of the Fermi level it is lowest (0.19) at +0.05 eV."]}, "run_times": {"this_property": ["Our DFT code, r²SCAN single point with density of states (5 atoms, 10×10×10 k-mesh, 18×18×18 k-mesh for the density of states): 65 s on 4 vCPUs (AMD EPYC)."]}}